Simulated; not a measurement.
{"formula": "Nb10C7", "space_group": "C2/m", "property": "plasma frequency and Fermi velocity", "method": {"name": "r²SCAN", "program": "The DFT code and BoltzTraP2 26.3.1", "known_error": "In our tests on 28 metals, its plasma frequencies missed the measured ones by 13% in the median and were mostly too high, most of all in the magnets Fe and FeSn, at 1.7 and 2.6 times the measured."}, "notes": ["BoltzTraP2 interpolated the bands from 2066 irreducible k-points. The sums over the Fermi surface are at 300 K, without spin–orbit coupling. The plasma frequency is Drude's, unscreened. All electrons are taken to have one mean free path λ, which isn't calculated. Correlations that make electrons heavier are left out."], "structure": {"cell": {"a": 5.471, "b": 15.65, "c": 5.486, "beta": 109.6}, "sites": [["Nb", "4i", 0.2354, 0, 0.7645], ["Nb", "8j", 0.2436, 0.3043, 0.2692], ["Nb", "8j", 0.249, 0.1024, 0.24], ["C", "2a", 0, 0, 0], ["C", "4g", 0, 0.3992, 0], ["C", "4h", 0, 0.1011, 0.5], ["C", "4h", 0, 0.3006, 0.5]], "relaxed_in": "r²SCAN", "starting_structure": "a calculated one from the Materials Project"}, "values": {"plasma_frequency_eV": 2.33, "rms_fermi_velocity_1e5_m_per_s": 2.92, "resistivity_times_mean_free_path_1e-16_ohm_m2": 28.4, "lowest_plasma_frequency_eV": 2.2, "highest_plasma_frequency_eV": 2.55, "resistivity_times_mean_free_path_along_best_axis_1e-16_ohm_m2": 24.9, "resistivity_times_mean_free_path_along_worst_axis_1e-16_ohm_m2": 30.9}, "ground_state": {"method": "r²SCAN", "program": "dft", "energy_above_hull_meV_per_atom": 46, "magnetic_order": "none"}, "notes_on_the_results": {"notes": ["The plasma frequency is 2.55 eV at 4° from a, 2.22 at 4° from the normal to the ab plane and 2.20 along b, with a root mean square of 2.33. On their own k-mesh, these sums have 0.32 states per eV and atom at the Fermi level.", "The resistivity times λ is 24.9 × 10⁻¹⁶ Ω m² at 4° from a, 30.0 along b and 30.9 at 4° from the normal to the ab plane, with a harmonic mean of 28.4."]}, "run_times": {"this_property": ["r²SCAN single point with band energies, 8 runs (17 atoms, 240 k-points): from 13 s (bands at 122 k-points) to 42 s (bands at 1,033 k-points) on 16 vCPUs (AMD EPYC), summing to 3.6 min.", "BoltzTraP2, band interpolation and Boltzmann transport, 4 runs (17 atoms, 7 bands): from 3 s (122 irreducible k-points) to 21 s (2,066 irreducible k-points) on 4 vCPUs (AMD EPYC), summing to 32 s.", "Together these used 59 vCPU-minutes."]}}